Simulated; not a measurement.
{"formula": "Ta4NiSi", "space_group": "P4/mcc", "property": "orbital make-up of the electronic states", "method": {"name": "r²SCAN, with Löwdin's projections of the states", "program": "our DFT code", "known_error": "In our tests on 61 crystals, our DFT code and VASP agreed within 0.05 eV on a centre and 1 point on a share nine times in ten, but another choice of orbitals often changes a share by 10 to 60% of itself, and typically moves a centre by 0.1 eV, or by 0.3 for an early metal's d and 0.7 for a metal's p."}, "notes": ["Our DFT code projects the states on free atoms' orbitals, made orthogonal by Löwdin's method, and our own script averages over energy, so counts and shares are approximate.", "A shell's centre is the mean energy of the middle 80% of its filled states, over all its element's atoms, and its marks are the means around their 10% and 90% points. Its count includes its share of the bonds, so a formally empty shell has one too.", "Energies are from the Fermi level, and states are counted down to −12 eV, or −17 for Ta 5d and Si 3p. A shell may have gaps between its marks, so its centre is a mean and needn't be a level. Weight in a distant band can pull a mark far out, and the centre too.", "Densities of states are of both spins, and are converged to about 5%, except beside narrow peaks and in dips. Those at the Fermi level are averaged over about 0.1 eV, so beside a steep edge they take in its tail.", "The rest of the states lies in shells that aren't named, such as most elements' outer s, or in no orbital, as between the atoms. Most metals' empty p shells aren't projected on, so their neighbours' counts and shares take in part of that weight.", "These states are calculated without spin–orbit coupling, which would split Ta 5d."], "caution": "The crystal's structure or ground state is in some doubt; see the notes after the results.", "structure": {"cell": {"a": 6.214, "c": 4.899}, "sites": [["Ta", "8m", 0.1542, 0.3347, 0], ["Ni", "2a", 0, 0, 0.25], ["Si", "2c", 0.5, 0.5, 0.25]], "relaxed_in": "r²SCAN", "starting_structure": "a calculated one, made by putting other elements into a structure from the Materials Project or the Crystallography Open Database and relaxing it with the learned potential PET-OMat"}, "values": {"filled_shells": {"Ta 5d": {"electrons_per_atom": 4.1, "centre_eV": -2.29, "lower_mark_eV": -5.0, "upper_mark_eV": -0.5}, "Ni 3d": {"electrons_per_atom": 8.7, "centre_eV": -2.94, "lower_mark_eV": -4.1, "upper_mark_eV": -1.4}, "Si 3p": {"electrons_per_atom": 3.0, "centre_eV": -4.33, "lower_mark_eV": -8.2, "upper_mark_eV": -1.7}}, "states_at_the_fermi_level_per_eV_per_atom": 0.69, "mean_states_per_eV_per_atom_in_ranges_from_the_fermi_level": {"−1.5 to 0 eV": 0.88, "−0.3 to 0 eV": 0.74, "0 to 0.3 eV": 0.55, "0 to 1.5 eV": 0.58}, "shares_at_the_fermi_level_percent": {"Ta 5d": 79, "Ni 3d": 10, "Si 3p": 1, "the rest": 10}, "states_at_the_fermi_level_per_eV_per_atom_of_its_element": {"Ta 5d": 0.82, "Ni 3d": 0.41, "Si 3p": 0.042}}, "ground_state": {"method": "r²SCAN", "program": "our DFT code", "energy_above_hull_meV_per_atom": 53, "magnetic_order": "none"}, "notes_on_the_results": {"notes": ["Within 1.5 eV of the Fermi level the density of states, per eV and atom and averaged over about 0.1 eV, is highest (1.29) at −1.25 eV. Within 1.5 eV of the Fermi level it is lowest (0.44) at +1.25 eV.", "The remaining notes are on the crystal's structure and ground state.", "The crystal lies 53 meV per atom above another structure of this formula, one from OQMD in space group I422."]}, "run_times": {"this_property": ["Our DFT code, r²SCAN single point with density of states (12 atoms, 252 k-points, 1,694-point k-mesh for the density of states): 24 s on 16 vCPUs (AMD EPYC)."]}}